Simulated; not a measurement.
{"material": "amorphous SiSnO₄ on GaN", "family": "amorphous insulators on GaN and silicon carbide", "design": {"channel": "GaN", "host": "Sn", "guest": "Si", "share": 0.5, "nitrogen": 0}, "what": "one periodic stack of amorphous SiSnO₄ and GaN(0001), with two interfaces", "formula": "Ga120Sn20H18N120O89Si20", "method": "Quenched from the melt with the learned potential PET-MAD, and partly relaxed in r²SCAN with the channel's inner planes held. The barriers use this stack's line-up, HSE06 edges for the channel, and dielectric-dependent PBE0 edges for the vibrating glass. The channel is two mirrored halves, whose backs are capped with hydrogen and face each other across a gap.", "check_against_measurements": {"summary": "Barriers for holes were compared with 18 photoemission values from three groups, mostly of simple oxides on GaN. A change of insulator within one group's values was 0.63 eV off, against 1.03 eV for predicting no change, but among the metal oxides alone it was hardly better than predicting no change. Barriers for electrons failed the same check (1.6 eV off, no better than no change), and oxynitrides, the interface's own dipole and the other properties are unchecked.", "properties": {"barrier for holes": {"bar": "missed, with an error in a change of 0.63 eV, where 0.5 was allowed and predicting no change gives 1.03", "least_change_taken_as_resolved": "0.65 eV"}}, "failed": {"barrier for electrons": "an error in a change of 1.63 eV, against a bar of 0.50 and 1.60 for predicting no change"}}, "caveats": ["The hybrid's gaps of these glasses can miss those of real films by about 2 eV either way. Silica's is 9.9 eV against a measured 8.9 (Afanas'ev and Stesmans, 2000), and MgO's barriers on GaN are 2.3 eV for holes and 0.1 for electrons, against a measured 1.2 and 2.8 (Supardan and colleagues, 2019)."], "caution": "Some of these results are doubtful; see the notes after them.", "against_photoemission": "This very pair wasn't compared. In the check's SiO₂ on GaN, the barrier for holes is within 0.1 eV of the median of 2 series of measurements (whose values span 1.2 eV). This design may miss by another amount.", "quench_ps": 13.8, "barriers_ev": {"electrons": 1.256, "holes": 1.151}, "r2scan_gap_at_one_k_point_ev": 0.676, "largest_force_left_ev_angstrom": 0.067, "structure_from_learned_potential": {"lattice_angstrom": [[9.567, 5.524, 0.0], [-9.567, 5.524, 0.0], [0.0, 0.0, 48.274]], "sites_fractional": [["Ga", 0.9954, 0.4955, 0.5838], ["Ga", 0.1679, 0.8327, 0.5826], ["Ga", 0.9981, 0.0018, 0.5816], ["Ga", 0.1662, 0.3325, 0.5815], ["Ga", 0.3291, 0.6666, 0.5805], ["Ga", 0.3331, 0.1691, 0.5823], ["Ga", 0.4961, 0.5027, 0.5775], ["Ga", 0.661, 0.8393, 0.5817], ["Ga", 0.5013, 0.0076, 0.5806], ["Ga", 0.6645, 0.3392, 0.5772], ["Ga", 0.8303, 0.6694, 0.5829], ["Ga", 0.8359, 0.1707, 0.5823], ["N", 0.1599, 0.663, 0.5685], ["N", 0.3326, 0.0029, 0.5684], ["N", 0.1665, 0.1661, 0.568], ["N", 0.3294, 0.5009, 0.5669], ["N", 0.4936, 0.8364, 0.5674], ["N", 0.4933, 0.3336, 0.566], ["N", 0.6674, 0.6737, 0.5683], ["N", 0.831, 0.0021, 0.5683], ["N", 0.6691, 0.1725, 0.5674], ["N", 0.8347, 0.5066, 0.5682], ["N", 0.9982, 0.8318, 0.5695], ["N", 0.0019, 0.3351, 0.568], ["Ga", 0.1651, 0.6657, 0.5281], ["Ga", 0.3331, 0.0003, 0.5279], ["Ga", 0.167, 0.1667, 0.5278], ["Ga", 0.3318, 0.4999, 0.5269], ["Ga", 0.499, 0.8335, 0.5274], ["Ga", 0.4979, 0.3324, 0.5263], ["Ga", 0.668, 0.6687, 0.5276], ["Ga", 0.8333, 0.0006, 0.528], ["Ga", 0.6675, 0.1667, 0.5272], ["Ga", 0.8353, 0.5022, 0.5276], ["Ga", 0.9999, 0.8329, 0.5284], ["Ga", 0.0004, 0.334, 0.5279], ["N", 0.0, 0.5, 0.5142], ["N", 0.1667, 0.8333, 0.5142], ["N", 0.0, 0.0, 0.5142], ["N", 0.1667, 0.3333, 0.5142], ["N", 0.3333, 0.6667, 0.5142], ["N", 0.3333, 0.1667, 0.5142], ["N", 0.5, 0.5, 0.5142], ["N", 0.6667, 0.8333, 0.5142], ["N", 0.5, 0.0, 0.5142], ["N", 0.6667, 0.3333, 0.5142], ["N", 0.8333, 0.6667, 0.5142], ["N", 0.8333, 0.1667, 0.5142], ["Ga", 0.0, 0.5, 0.4736], ["Ga", 0.1667, 0.8333, 0.4736], ["Ga", 0.0, 0.0, 0.4736], ["Ga", 0.1667, 0.3333, 0.4736], ["Ga", 0.3333, 0.6667, 0.4736], ["Ga", 0.3333, 0.1667, 0.4736], ["Ga", 0.5, 0.5, 0.4736], ["Ga", 0.6667, 0.8333, 0.4736], ["Ga", 0.5, 0.0, 0.4736], ["Ga", 0.6667, 0.3333, 0.4736], ["Ga", 0.8333, 0.6667, 0.4736], ["Ga", 0.8333, 0.1667, 0.4736], ["N", 0.1667, 0.6667, 0.4603], ["N", 0.3333, 1.0, 0.4603], ["N", 0.1667, 0.1667, 0.4603], ["N", 0.3333, 0.5, 0.4603], ["N", 0.5, 0.8333, 0.4603], ["N", 0.5, 0.3333, 0.4603], ["N", 0.6667, 0.6667, 0.4603], ["N", 0.8333, 1.0, 0.4603], ["N", 0.6667, 0.1667, 0.4603], ["N", 0.8333, 0.5, 0.4603], ["N", 0.0, 0.8333, 0.4603], ["N", 1.0, 0.3333, 0.4603], ["Ga", 0.1667, 0.6667, 0.4198], ["Ga", 0.3333, 1.0, 0.4198], ["Ga", 0.1667, 0.1667, 0.4198], ["Ga", 0.3333, 0.5, 0.4198], ["Ga", 0.5, 0.8333, 0.4198], ["Ga", 0.5, 0.3333, 0.4198], ["Ga", 0.6667, 0.6667, 0.4198], ["Ga", 0.8333, 1.0, 0.4198], ["Ga", 0.6667, 0.1667, 0.4198], ["Ga", 0.8333, 0.5, 0.4198], ["Ga", 0.0, 0.8333, 0.4198], ["Ga", 1.0, 0.3333, 0.4198], ["N", 0.0, 0.5, 0.4066], ["N", 0.1667, 0.8333, 0.4066], ["N", 0.0, 0.0, 0.4066], ["N", 0.1667, 0.3333, 0.4066], ["N", 0.3333, 0.6667, 0.4066], ["N", 0.3333, 0.1667, 0.4066], ["N", 0.5, 0.5, 0.4066], ["N", 0.6667, 0.8333, 0.4066], ["N", 0.5, 0.0, 0.4066], ["N", 0.6667, 0.3333, 0.4066], ["N", 0.8333, 0.6667, 0.4066], ["N", 0.8333, 0.1667, 0.4066], ["Ga", 0.0, 0.5, 0.366], ["Ga", 0.1667, 0.8333, 0.366], ["Ga", 0.0, 0.0, 0.366], ["Ga", 0.1667, 0.3333, 0.366], ["Ga", 0.3333, 0.6667, 0.366], ["Ga", 0.3333, 0.1667, 0.366], ["Ga", 0.5, 0.5, 0.366], ["Ga", 0.6667, 0.8333, 0.366], ["Ga", 0.5, 0.0, 0.366], ["Ga", 0.6667, 0.3333, 0.366], ["Ga", 0.8333, 0.6667, 0.366], ["Ga", 0.8333, 0.1667, 0.366], ["N", 0.1667, 0.6667, 0.3528], ["N", 0.3333, 1.0, 0.3528], ["N", 0.1667, 0.1667, 0.3528], ["N", 0.3333, 0.5, 0.3528], ["N", 0.5, 0.8333, 0.3528], ["N", 0.5, 0.3333, 0.3528], ["N", 0.6667, 0.6667, 0.3528], ["N", 0.8333, 1.0, 0.3528], ["N", 0.6667, 0.1667, 0.3528], ["N", 0.8333, 0.5, 0.3528], ["N", 0.0, 0.8333, 0.3528], ["N", 1.0, 0.3333, 0.3528], ["H", 0.3333, 1.0, 0.3316], ["H", 0.1667, 0.1667, 0.3316], ["H", 0.3333, 0.5, 0.3316], ["H", 0.5, 0.8333, 0.3316], ["H", 0.6667, 0.6667, 0.3316], ["H", 0.6667, 0.1667, 0.3316], ["H", 0.8333, 0.5, 0.3316], ["H", 0.0, 0.8333, 0.3316], ["H", 1.0, 0.3333, 0.3316], ["Ga", 0.9979, 0.5011, 0.9994], ["Ga", 0.1732, 0.8337, 0.001], ["Ga", 0.0052, 0.9972, 0.9991], ["Ga", 0.1636, 0.3331, 0.0005], ["Ga", 0.3334, 0.665, 0.9989], ["Ga", 0.3335, 0.1654, 0.0057], ["Ga", 0.4936, 0.4949, 0.0029], ["Ga", 0.6682, 0.8351, 0.9994], ["Ga", 0.5017, 0.9988, 0.9994], ["Ga", 0.6664, 0.3344, 0.0014], ["Ga", 0.8338, 0.6665, 0.0008], ["Ga", 0.833, 0.1642, 0.9997], ["N", 0.1663, 0.6621, 0.0129], ["N", 0.339, 1.0, 0.0153], ["N", 0.1636, 0.1675, 0.0136], ["N", 0.3284, 0.4977, 0.0146], ["N", 0.4995, 0.8307, 0.0127], ["N", 0.5019, 0.3341, 0.0154], ["N", 0.6642, 0.6656, 0.0122], ["N", 0.8387, 0.0006, 0.0128], ["N", 0.6693, 0.1685, 0.0131], ["N", 0.8331, 0.5009, 0.0137], ["N", 0.0025, 0.8307, 0.0136], ["N", 0.9967, 0.3323, 0.0122], ["Ga", 0.1669, 0.6657, 0.0534], ["Ga", 0.3346, 0.9989, 0.0548], ["Ga", 0.1649, 0.1667, 0.0542], ["Ga", 0.3322, 0.5001, 0.0543], ["Ga", 0.4996, 0.8327, 0.0532], ["Ga", 0.5011, 0.334, 0.0552], ["Ga", 0.6667, 0.6673, 0.0536], ["Ga", 0.8344, 0.0003, 0.0534], ["Ga", 0.6668, 0.1666, 0.0537], ["Ga", 0.8338, 0.5004, 0.054], ["Ga", 0.0007, 0.8333, 0.0538], ["Ga", 0.9993, 0.3333, 0.0534], ["N", 0.0, 0.5, 0.0671], ["N", 0.1667, 0.8333, 0.0671], ["N", 0.0, 0.0, 0.0671], ["N", 0.1667, 0.3333, 0.0671], ["N", 0.3333, 0.6667, 0.0671], ["N", 0.3333, 0.1667, 0.0671], ["N", 0.5, 0.5, 0.0671], ["N", 0.6667, 0.8333, 0.0671], ["N", 0.5, 0.0, 0.0671], ["N", 0.6667, 0.3333, 0.0671], ["N", 0.8333, 0.6667, 0.0671], ["N", 0.8333, 0.1667, 0.0671], ["Ga", 0.0, 0.5, 0.1076], ["Ga", 0.1667, 0.8333, 0.1076], ["Ga", 0.0, 0.0, 0.1076], ["Ga", 0.1667, 0.3333, 0.1076], ["Ga", 0.3333, 0.6667, 0.1076], ["Ga", 0.3333, 0.1667, 0.1076], ["Ga", 0.5, 0.5, 0.1076], ["Ga", 0.6667, 0.8333, 0.1076], ["Ga", 0.5, 0.0, 0.1076], ["Ga", 0.6667, 0.3333, 0.1076], ["Ga", 0.8333, 0.6667, 0.1076], ["Ga", 0.8333, 0.1667, 0.1076], ["N", 0.1667, 0.6667, 0.1209], ["N", 0.3333, 1.0, 0.1209], ["N", 0.1667, 0.1667, 0.1209], ["N", 0.3333, 0.5, 0.1209], ["N", 0.5, 0.8333, 0.1209], ["N", 0.5, 0.3333, 0.1209], ["N", 0.6667, 0.6667, 0.1209], ["N", 0.8333, 1.0, 0.1209], ["N", 0.6667, 0.1667, 0.1209], ["N", 0.8333, 0.5, 0.1209], ["N", 0.0, 0.8333, 0.1209], ["N", 1.0, 0.3333, 0.1209], ["Ga", 0.1667, 0.6667, 0.1614], ["Ga", 0.3333, 1.0, 0.1614], ["Ga", 0.1667, 0.1667, 0.1614], ["Ga", 0.3333, 0.5, 0.1614], ["Ga", 0.5, 0.8333, 0.1614], ["Ga", 0.5, 0.3333, 0.1614], ["Ga", 0.6667, 0.6667, 0.1614], ["Ga", 0.8333, 1.0, 0.1614], ["Ga", 0.6667, 0.1667, 0.1614], ["Ga", 0.8333, 0.5, 0.1614], ["Ga", 0.0, 0.8333, 0.1614], ["Ga", 1.0, 0.3333, 0.1614], ["N", 0.0, 0.5, 0.1747], ["N", 0.1667, 0.8333, 0.1747], ["N", 0.0, 0.0, 0.1747], ["N", 0.1667, 0.3333, 0.1747], ["N", 0.3333, 0.6667, 0.1747], ["N", 0.3333, 0.1667, 0.1747], ["N", 0.5, 0.5, 0.1747], ["N", 0.6667, 0.8333, 0.1747], ["N", 0.5, 0.0, 0.1747], ["N", 0.6667, 0.3333, 0.1747], ["N", 0.8333, 0.6667, 0.1747], ["N", 0.8333, 0.1667, 0.1747], ["Ga", 0.0, 0.5, 0.2152], ["Ga", 0.1667, 0.8333, 0.2152], ["Ga", 0.0, 0.0, 0.2152], ["Ga", 0.1667, 0.3333, 0.2152], ["Ga", 0.3333, 0.6667, 0.2152], ["Ga", 0.3333, 0.1667, 0.2152], ["Ga", 0.5, 0.5, 0.2152], ["Ga", 0.6667, 0.8333, 0.2152], ["Ga", 0.5, 0.0, 0.2152], ["Ga", 0.6667, 0.3333, 0.2152], ["Ga", 0.8333, 0.6667, 0.2152], ["Ga", 0.8333, 0.1667, 0.2152], ["N", 0.1667, 0.6667, 0.2285], ["N", 0.3333, 1.0, 0.2285], ["N", 0.1667, 0.1667, 0.2285], ["N", 0.3333, 0.5, 0.2285], ["N", 0.5, 0.8333, 0.2285], ["N", 0.5, 0.3333, 0.2285], ["N", 0.6667, 0.6667, 0.2285], ["N", 0.8333, 1.0, 0.2285], ["N", 0.6667, 0.1667, 0.2285], ["N", 0.8333, 0.5, 0.2285], ["N", 0.0, 0.8333, 0.2285], ["N", 1.0, 0.3333, 0.2285], ["H", 0.3333, 1.0, 0.2496], ["H", 0.1667, 0.1667, 0.2496], ["H", 0.3333, 0.5, 0.2496], ["H", 0.5, 0.8333, 0.2496], ["H", 0.6667, 0.6667, 0.2496], ["H", 0.6667, 0.1667, 0.2496], ["H", 0.8333, 0.5, 0.2496], ["H", 0.0, 0.8333, 0.2496], ["H", 1.0, 0.3333, 0.2496], ["O", 0.6008, 0.47, 0.9198], ["O", 0.098, 0.433, 0.9053], ["O", 0.2219, 0.3853, 0.8609], ["Sn", 0.962, 0.0966, 0.7363], ["Sn", 0.805, 0.5021, 0.935], ["Si", 0.6827, 0.0001, 0.9483], ["Sn", 0.4854, 0.6274, 0.8424], ["O", 0.1567, 0.3606, 0.9599], ["O", 0.9493, 0.7294, 0.7835], ["O", 0.873, 0.4003, 0.8108], ["Sn", 0.5731, 0.5491, 0.6946], ["Si", 0.0791, 0.338, 0.8778], ["O", 0.5045, 0.5178, 0.6163], ["Si", 0.2496, 0.2997, 0.7032], ["O", 0.7836, 0.6454, 0.6244], ["O", 0.7569, 0.8408, 0.6683], ["O", 0.6804, 0.731, 0.8252], ["Sn", 0.1626, 0.1149, 0.6431], ["Si", 0.2258, 0.3658, 0.8266], ["O", 0.4114, 0.088, 0.6726], ["O", 0.8124, 0.4541, 0.7493], ["O", 0.6464, 0.9468, 0.8184], ["O", 0.8892, 0.0759, 0.6978], ["O", 0.8641, 0.934, 0.9092], ["O", 0.6492, 0.2175, 0.7801], ["Sn", 0.7476, 0.2544, 0.7429], ["O", 0.8308, 0.6645, 0.9617], ["O", 0.3836, 0.1418, 0.9171], ["O", 0.8895, 0.6656, 0.849], ["O", 0.4693, 0.6, 0.6685], ["O", 0.0034, 0.9979, 0.6189], ["O", 0.3615, 0.4621, 0.919], ["Si", 0.0886, 0.4434, 0.6864], ["O", 0.5398, 0.0494, 0.6191], ["Si", 0.3359, 0.7929, 0.8664], ["Si", 0.5824, 0.9469, 0.6372], ["O", 0.4229, 0.9528, 0.8562], ["O", 0.0289, 0.1865, 0.8933], ["O", 0.1294, 0.4258, 0.8137], ["O", 0.6305, 0.8628, 0.6178], ["O", 0.6526, 0.973, 0.9156], ["O", 0.0234, 0.6889, 0.665], ["Si", 0.9652, 0.3349, 0.8218], ["Sn", 0.3492, 0.8226, 0.7625], ["O", 0.3867, 0.4635, 0.8181], ["Si", 0.6298, 0.8155, 0.7362], ["O", 0.0468, 0.967, 0.8701], ["O", 0.7735, 0.6208, 0.6867], ["O", 0.094, 0.8705, 0.9171], ["Sn", 0.2467, 0.9905, 0.9414], ["Sn", 0.9092, 0.8307, 0.9352], ["Si", 0.3195, 0.4823, 0.9501], ["O", 0.2509, 0.7919, 0.6889], ["O", 0.2497, 0.2822, 0.6684], ["O", 0.6339, 0.3715, 0.6135], ["O", 0.3455, 0.1689, 0.6217], ["O", 0.175, 0.7421, 0.8737], ["O", 0.5875, 0.7065, 0.915], ["O", 0.3743, 0.9519, 0.7335], ["O", 0.6784, 0.4641, 0.8057], ["Sn", 0.2381, 0.7362, 0.6467], ["Sn", 0.9851, 0.6275, 0.7543], ["O", 0.3343, 0.1565, 0.9682], ["O", 0.9636, 0.4837, 0.9613], ["Sn", 0.4729, 0.3013, 0.9424], ["O", 0.9685, 0.3271, 0.6671], ["O", 0.7353, 0.2977, 0.6534], ["O", 0.2364, 0.8459, 0.9659], ["Sn", 0.5243, 0.0277, 0.821], ["O", 0.4087, 0.7832, 0.896], ["Si", 0.9494, 0.0249, 0.882], ["Sn", 0.3278, 0.4882, 0.6416], ["Sn", 0.8967, 0.7802, 0.662], ["Si", 0.7487, 0.9646, 0.6836], ["O", 0.3139, 0.6411, 0.6182], ["O", 0.9651, 0.4654, 0.6212], ["O", 0.3509, 0.63, 0.962], ["O", 0.709, 0.8794, 0.9622], ["O", 0.0452, 0.0954, 0.7724], ["O", 0.4261, 0.4358, 0.9663], ["Sn", 0.4648, 0.9798, 0.6975], ["Sn", 0.0229, 0.7796, 0.8771], ["O", 0.1678, 0.6522, 0.7644], ["O", 0.1913, 0.8368, 0.6198], ["O", 0.1947, 0.3222, 0.6191], ["O", 0.4449, 0.8581, 0.657], ["O", 0.5168, 0.5244, 0.8724], ["O", 0.5596, 0.0137, 0.9632], ["Si", 0.7519, 0.9097, 0.8338], ["O", 0.6296, 0.1595, 0.712], ["O", 0.6155, 0.8145, 0.8658], ["O", 0.0441, 0.5385, 0.705], ["O", 0.8084, 0.3441, 0.9177], ["O", 0.6182, 0.2252, 0.8313], ["O", 0.6897, 0.0358, 0.6619], ["O", 0.1723, 0.3942, 0.7062], ["O", 0.8403, 0.0179, 0.8593], ["Si", 0.8773, 0.3199, 0.6395], ["O", 0.9149, 0.2423, 0.7473], ["O", 0.0314, 0.7532, 0.7219], ["O", 0.868, 0.6643, 0.9082], ["O", 0.9628, 0.3293, 0.8561], ["O", 0.202, 0.5497, 0.6634], ["O", 0.4124, 0.3822, 0.7119], ["O", 0.3442, 0.6851, 0.8444], ["Si", 0.5201, 0.5461, 0.9046], ["O", 0.8512, 0.191, 0.6194], ["Sn", 0.9676, 0.338, 0.9358], ["Si", 0.703, 0.3314, 0.8057], ["Si", 0.0844, 0.6996, 0.6964], ["O", 0.3671, 0.9223, 0.7969], ["O", 0.8354, 0.1536, 0.958], ["Si", 0.0011, 0.1024, 0.8031], ["O", 0.652, 0.3627, 0.9636], ["O", 0.5138, 0.8015, 0.7585], ["O", 0.0425, 0.9766, 0.9623], ["O", 0.8947, 0.9434, 0.8152], ["O", 0.1532, 0.1608, 0.7203], ["O", 0.0723, 0.9583, 0.6698], ["O", 0.5657, 0.4149, 0.6588], ["O", 0.6021, 0.6638, 0.728], ["Si", 0.5726, 0.8279, 0.8976], ["Si", 0.6318, 0.5006, 0.6303], ["O", 0.7854, 0.9179, 0.7472], ["Sn", 0.8137, 0.6628, 0.8126], ["Sn", 0.5356, 0.2162, 0.6448], ["O", 0.6114, 0.894, 0.7067], ["O", 0.1474, 0.1979, 0.821], ["O", 0.9095, 0.1807, 0.809]]}, "structure_after_r2scan": {"lattice_angstrom": [[9.567, 5.524, 0.0], [-9.567, 5.524, 0.0], [0.0, 0.0, 48.274]], "sites_fractional": [["Ga", 0.9975, 0.4963, 0.5834], ["Ga", 0.1698, 0.8333, 0.5824], ["Ga", 0.0007, 0.0034, 0.5814], ["Ga", 0.1685, 0.3338, 0.5813], ["Ga", 0.3308, 0.6671, 0.5803], ["Ga", 0.3345, 0.1695, 0.5821], ["Ga", 0.4979, 0.5028, 0.5775], ["Ga", 0.6627, 0.8396, 0.5812], ["Ga", 0.5028, 0.0077, 0.5803], ["Ga", 0.6661, 0.3392, 0.5769], ["Ga", 0.832, 0.6697, 0.5827], ["Ga", 0.8383, 0.1721, 0.582], ["N", 0.1618, 0.6638, 0.5683], ["N", 0.3343, 0.0035, 0.5682], ["N", 0.1688, 0.1676, 0.5678], ["N", 0.3321, 0.5022, 0.5668], ["N", 0.4951, 0.837, 0.5672], ["N", 0.4949, 0.334, 0.5659], ["N", 0.6689, 0.6738, 0.5682], ["N", 0.833, 0.0028, 0.5682], ["N", 0.6709, 0.1729, 0.5673], ["N", 0.8363, 0.507, 0.5681], ["N", 1.0, 0.8327, 0.5695], ["N", 0.0043, 0.3364, 0.5677], ["Ga", 0.1653, 0.6658, 0.5281], ["Ga", 0.3333, 0.0005, 0.5279], ["Ga", 0.1674, 0.167, 0.5277], ["Ga", 0.3321, 0.4999, 0.527], ["Ga", 0.499, 0.8336, 0.5273], ["Ga", 0.4979, 0.3323, 0.5264], ["Ga", 0.6683, 0.6687, 0.5276], ["Ga", 0.8336, 0.0008, 0.528], ["Ga", 0.6678, 0.1668, 0.5272], ["Ga", 0.8356, 0.5024, 0.5276], ["Ga", 0.0, 0.833, 0.5284], ["Ga", 0.0008, 0.3341, 0.5279], ["N", 0.0, 0.5, 0.5142], ["N", 0.1667, 0.8333, 0.5142], ["N", 0.0, 0.0, 0.5142], ["N", 0.1667, 0.3333, 0.5142], ["N", 0.3333, 0.6667, 0.5142], ["N", 0.3333, 0.1667, 0.5142], ["N", 0.5, 0.5, 0.5142], ["N", 0.6667, 0.8333, 0.5142], ["N", 0.5, 0.0, 0.5142], ["N", 0.6667, 0.3333, 0.5142], ["N", 0.8333, 0.6667, 0.5142], ["N", 0.8333, 0.1667, 0.5142], ["Ga", 0.0, 0.5, 0.4736], ["Ga", 0.1667, 0.8333, 0.4736], ["Ga", 0.0, 0.0, 0.4736], ["Ga", 0.1667, 0.3333, 0.4736], ["Ga", 0.3333, 0.6667, 0.4736], ["Ga", 0.3333, 0.1667, 0.4736], ["Ga", 0.5, 0.5, 0.4736], ["Ga", 0.6667, 0.8333, 0.4736], ["Ga", 0.5, 0.0, 0.4736], ["Ga", 0.6667, 0.3333, 0.4736], ["Ga", 0.8333, 0.6667, 0.4736], ["Ga", 0.8333, 0.1667, 0.4736], ["N", 0.1667, 0.6667, 0.4603], ["N", 0.3333, 1.0, 0.4603], ["N", 0.1667, 0.1667, 0.4603], ["N", 0.3333, 0.5, 0.4603], ["N", 0.5, 0.8333, 0.4603], ["N", 0.5, 0.3333, 0.4603], ["N", 0.6667, 0.6667, 0.4603], ["N", 0.8333, 1.0, 0.4603], ["N", 0.6667, 0.1667, 0.4603], ["N", 0.8333, 0.5, 0.4603], ["N", 0.0, 0.8333, 0.4603], ["N", 1.0, 0.3333, 0.4603], ["Ga", 0.1667, 0.6667, 0.4198], ["Ga", 0.3333, 1.0, 0.4198], ["Ga", 0.1667, 0.1667, 0.4198], ["Ga", 0.3333, 0.5, 0.4198], ["Ga", 0.5, 0.8333, 0.4198], ["Ga", 0.5, 0.3333, 0.4198], ["Ga", 0.6667, 0.6667, 0.4198], ["Ga", 0.8333, 1.0, 0.4198], ["Ga", 0.6667, 0.1667, 0.4198], ["Ga", 0.8333, 0.5, 0.4198], ["Ga", 0.0, 0.8333, 0.4198], ["Ga", 1.0, 0.3333, 0.4198], ["N", 0.0, 0.5, 0.4066], ["N", 0.1667, 0.8333, 0.4066], ["N", 0.0, 0.0, 0.4066], ["N", 0.1667, 0.3333, 0.4066], ["N", 0.3333, 0.6667, 0.4066], ["N", 0.3333, 0.1667, 0.4066], ["N", 0.5, 0.5, 0.4066], ["N", 0.6667, 0.8333, 0.4066], ["N", 0.5, 0.0, 0.4066], ["N", 0.6667, 0.3333, 0.4066], ["N", 0.8333, 0.6667, 0.4066], ["N", 0.8333, 0.1667, 0.4066], ["Ga", 0.0, 0.5, 0.366], ["Ga", 0.1667, 0.8333, 0.366], ["Ga", 0.0, 0.0, 0.366], ["Ga", 0.1667, 0.3333, 0.366], ["Ga", 0.3333, 0.6667, 0.366], ["Ga", 0.3333, 0.1667, 0.366], ["Ga", 0.5, 0.5, 0.366], ["Ga", 0.6667, 0.8333, 0.366], ["Ga", 0.5, 0.0, 0.366], ["Ga", 0.6667, 0.3333, 0.366], ["Ga", 0.8333, 0.6667, 0.366], ["Ga", 0.8333, 0.1667, 0.366], ["N", 0.1667, 0.6667, 0.3528], ["N", 0.3333, 1.0, 0.3528], ["N", 0.1667, 0.1667, 0.3528], ["N", 0.3333, 0.5, 0.3528], ["N", 0.5, 0.8333, 0.3528], ["N", 0.5, 0.3333, 0.3528], ["N", 0.6667, 0.6667, 0.3528], ["N", 0.8333, 1.0, 0.3528], ["N", 0.6667, 0.1667, 0.3528], ["N", 0.8333, 0.5, 0.3528], ["N", 0.0, 0.8333, 0.3528], ["N", 1.0, 0.3333, 0.3528], ["H", 0.3333, 1.0, 0.3316], ["H", 0.1667, 0.1667, 0.3316], ["H", 0.3333, 0.5, 0.3316], ["H", 0.5, 0.8333, 0.3316], ["H", 0.6667, 0.6667, 0.3316], ["H", 0.6667, 0.1667, 0.3316], ["H", 0.8333, 0.5, 0.3316], ["H", 0.0, 0.8333, 0.3316], ["H", 1.0, 0.3333, 0.3316], ["Ga", 0.998, 0.4998, 0.9994], ["Ga", 0.1723, 0.8317, 0.0004], ["Ga", 0.0033, 0.9953, 0.9985], ["Ga", 0.1643, 0.3316, 0.0004], ["Ga", 0.3339, 0.6624, 0.9984], ["Ga", 0.3321, 0.1632, 0.0053], ["Ga", 0.494, 0.4933, 0.0027], ["Ga", 0.6685, 0.8334, 0.9998], ["Ga", 0.5023, 0.9975, 0.9998], ["Ga", 0.6658, 0.3325, 0.0014], ["Ga", 0.8337, 0.6652, 0.0004], ["Ga", 0.8333, 0.1633, 0.0001], ["N", 0.1673, 0.6613, 0.0126], ["N", 0.3384, 0.9979, 0.0149], ["N", 0.1624, 0.165, 0.0135], ["N", 0.329, 0.496, 0.0146], ["N", 0.4993, 0.8285, 0.0128], ["N", 0.5009, 0.3316, 0.0153], ["N", 0.6645, 0.664, 0.0123], ["N", 0.8384, 0.9999, 0.013], ["N", 0.6698, 0.1675, 0.0133], ["N", 0.8328, 0.4996, 0.0135], ["N", 0.0021, 0.8297, 0.0133], ["N", 0.9975, 0.3315, 0.0123], ["Ga", 0.1672, 0.6659, 0.0533], ["Ga", 0.3344, 0.9987, 0.0546], ["Ga", 0.1645, 0.1664, 0.0541], ["Ga", 0.3321, 0.4999, 0.0543], ["Ga", 0.4994, 0.8322, 0.0533], ["Ga", 0.5009, 0.3336, 0.0551], ["Ga", 0.6667, 0.667, 0.0536], ["Ga", 0.8346, 0.0003, 0.0535], ["Ga", 0.667, 0.1666, 0.0538], ["Ga", 0.8337, 0.5003, 0.0539], ["Ga", 0.0006, 0.8332, 0.0536], ["Ga", 0.9994, 0.3332, 0.0535], ["N", 0.0, 0.5, 0.0671], ["N", 0.1667, 0.8333, 0.0671], ["N", 0.0, 0.0, 0.0671], ["N", 0.1667, 0.3333, 0.0671], ["N", 0.3333, 0.6667, 0.0671], ["N", 0.3333, 0.1667, 0.0671], ["N", 0.5, 0.5, 0.0671], ["N", 0.6667, 0.8333, 0.0671], ["N", 0.5, 0.0, 0.0671], ["N", 0.6667, 0.3333, 0.0671], ["N", 0.8333, 0.6667, 0.0671], ["N", 0.8333, 0.1667, 0.0671], ["Ga", 0.0, 0.5, 0.1076], ["Ga", 0.1667, 0.8333, 0.1076], ["Ga", 0.0, 0.0, 0.1076], ["Ga", 0.1667, 0.3333, 0.1076], ["Ga", 0.3333, 0.6667, 0.1076], ["Ga", 0.3333, 0.1667, 0.1076], ["Ga", 0.5, 0.5, 0.1076], ["Ga", 0.6667, 0.8333, 0.1076], ["Ga", 0.5, 0.0, 0.1076], ["Ga", 0.6667, 0.3333, 0.1076], ["Ga", 0.8333, 0.6667, 0.1076], ["Ga", 0.8333, 0.1667, 0.1076], ["N", 0.1667, 0.6667, 0.1209], ["N", 0.3333, 1.0, 0.1209], ["N", 0.1667, 0.1667, 0.1209], ["N", 0.3333, 0.5, 0.1209], ["N", 0.5, 0.8333, 0.1209], ["N", 0.5, 0.3333, 0.1209], ["N", 0.6667, 0.6667, 0.1209], ["N", 0.8333, 1.0, 0.1209], ["N", 0.6667, 0.1667, 0.1209], ["N", 0.8333, 0.5, 0.1209], ["N", 0.0, 0.8333, 0.1209], ["N", 1.0, 0.3333, 0.1209], ["Ga", 0.1667, 0.6667, 0.1614], ["Ga", 0.3333, 1.0, 0.1614], ["Ga", 0.1667, 0.1667, 0.1614], ["Ga", 0.3333, 0.5, 0.1614], ["Ga", 0.5, 0.8333, 0.1614], ["Ga", 0.5, 0.3333, 0.1614], ["Ga", 0.6667, 0.6667, 0.1614], ["Ga", 0.8333, 1.0, 0.1614], ["Ga", 0.6667, 0.1667, 0.1614], ["Ga", 0.8333, 0.5, 0.1614], ["Ga", 0.0, 0.8333, 0.1614], ["Ga", 1.0, 0.3333, 0.1614], ["N", 0.0, 0.5, 0.1747], ["N", 0.1667, 0.8333, 0.1747], ["N", 0.0, 0.0, 0.1747], ["N", 0.1667, 0.3333, 0.1747], ["N", 0.3333, 0.6667, 0.1747], ["N", 0.3333, 0.1667, 0.1747], ["N", 0.5, 0.5, 0.1747], ["N", 0.6667, 0.8333, 0.1747], ["N", 0.5, 0.0, 0.1747], ["N", 0.6667, 0.3333, 0.1747], ["N", 0.8333, 0.6667, 0.1747], ["N", 0.8333, 0.1667, 0.1747], ["Ga", 0.0, 0.5, 0.2152], ["Ga", 0.1667, 0.8333, 0.2152], ["Ga", 0.0, 0.0, 0.2152], ["Ga", 0.1667, 0.3333, 0.2152], ["Ga", 0.3333, 0.6667, 0.2152], ["Ga", 0.3333, 0.1667, 0.2152], ["Ga", 0.5, 0.5, 0.2152], ["Ga", 0.6667, 0.8333, 0.2152], ["Ga", 0.5, 0.0, 0.2152], ["Ga", 0.6667, 0.3333, 0.2152], ["Ga", 0.8333, 0.6667, 0.2152], ["Ga", 0.8333, 0.1667, 0.2152], ["N", 0.1667, 0.6667, 0.2285], ["N", 0.3333, 1.0, 0.2285], ["N", 0.1667, 0.1667, 0.2285], ["N", 0.3333, 0.5, 0.2285], ["N", 0.5, 0.8333, 0.2285], ["N", 0.5, 0.3333, 0.2285], ["N", 0.6667, 0.6667, 0.2285], ["N", 0.8333, 1.0, 0.2285], ["N", 0.6667, 0.1667, 0.2285], ["N", 0.8333, 0.5, 0.2285], ["N", 0.0, 0.8333, 0.2285], ["N", 1.0, 0.3333, 0.2285], ["H", 0.3333, 1.0, 0.2496], ["H", 0.1667, 0.1667, 0.2496], ["H", 0.3333, 0.5, 0.2496], ["H", 0.5, 0.8333, 0.2496], ["H", 0.6667, 0.6667, 0.2496], ["H", 0.6667, 0.1667, 0.2496], ["H", 0.8333, 0.5, 0.2496], ["H", 0.0, 0.8333, 0.2496], ["H", 1.0, 0.3333, 0.2496], ["O", 0.5999, 0.4593, 0.9194], ["O", 0.0956, 0.405, 0.9059], ["O", 0.2246, 0.3804, 0.8611], ["Sn", 0.9689, 0.1073, 0.7334], ["Sn", 0.8005, 0.4955, 0.9353], ["Si", 0.6817, 0.9976, 0.9493], ["Sn", 0.5029, 0.6423, 0.8438], ["O", 0.1583, 0.3561, 0.9603], ["O", 0.9357, 0.7123, 0.784], ["O", 0.8705, 0.3968, 0.8115], ["Sn", 0.579, 0.5507, 0.6945], ["Si", 0.0777, 0.3178, 0.8771], ["O", 0.5076, 0.5172, 0.6161], ["Si", 0.2568, 0.301, 0.7024], ["O", 0.7864, 0.6447, 0.624], ["O", 0.7584, 0.8374, 0.6676], ["O", 0.7059, 0.7297, 0.8266], ["Sn", 0.1682, 0.1148, 0.6433], ["Si", 0.2355, 0.3787, 0.8268], ["O", 0.4125, 0.0861, 0.6719], ["O", 0.8111, 0.457, 0.7465], ["O", 0.6355, 0.9106, 0.817], ["O", 0.8942, 0.0757, 0.6954], ["O", 0.8525, 0.9148, 0.9054], ["O", 0.6569, 0.2116, 0.7781], ["Sn", 0.7493, 0.2577, 0.7408], ["O", 0.8269, 0.6599, 0.9615], ["O", 0.3793, 0.1352, 0.9169], ["O", 0.8951, 0.628, 0.8495], ["O", 0.4761, 0.6017, 0.6682], ["O", 0.0104, 0.0034, 0.6186], ["O", 0.3605, 0.4507, 0.919], ["Si", 0.0942, 0.4453, 0.6865], ["O", 0.5431, 0.0499, 0.6186], ["Si", 0.3327, 0.779, 0.8704], ["Si", 0.5837, 0.9458, 0.6366], ["O", 0.4183, 0.9389, 0.8595], ["O", 0.0311, 0.1618, 0.8889], ["O", 0.1325, 0.434, 0.8149], ["O", 0.6308, 0.8614, 0.6171], ["O", 0.6519, 0.9672, 0.9169], ["O", 0.03, 0.6894, 0.6648], ["Si", 0.9682, 0.3366, 0.8223], ["Sn", 0.3525, 0.8199, 0.7624], ["O", 0.3966, 0.4822, 0.8187], ["Si", 0.6377, 0.822, 0.7354], ["O", 0.0292, 0.9344, 0.8651], ["O", 0.777, 0.616, 0.6857], ["O", 0.0855, 0.8753, 0.9154], ["Sn", 0.2346, 0.9873, 0.9408], ["Sn", 0.8989, 0.8241, 0.9341], ["Si", 0.3205, 0.4772, 0.9501], ["O", 0.2567, 0.7951, 0.6891], ["O", 0.2575, 0.2862, 0.6675], ["O", 0.636, 0.3708, 0.6131], ["O", 0.3493, 0.1686, 0.6214], ["O", 0.1714, 0.7261, 0.8779], ["O", 0.5847, 0.6947, 0.9182], ["O", 0.3783, 0.9526, 0.7341], ["O", 0.6615, 0.4338, 0.8071], ["Sn", 0.2408, 0.7358, 0.6465], ["Sn", 0.9851, 0.6257, 0.7535], ["O", 0.3253, 0.1533, 0.9677], ["O", 0.9632, 0.4809, 0.9614], ["Sn", 0.4691, 0.2945, 0.9422], ["O", 0.9745, 0.3307, 0.667], ["O", 0.7405, 0.2994, 0.6528], ["O", 0.2223, 0.8402, 0.9645], ["Sn", 0.5189, 0.9978, 0.8242], ["O", 0.4019, 0.7717, 0.9006], ["Si", 0.9413, 0.0015, 0.878], ["Sn", 0.3325, 0.4893, 0.6416], ["Sn", 0.8996, 0.778, 0.6621], ["Si", 0.7505, 0.9629, 0.6825], ["O", 0.3167, 0.6413, 0.618], ["O", 0.9717, 0.4688, 0.6209], ["O", 0.3486, 0.6246, 0.9616], ["O", 0.7101, 0.8773, 0.9627], ["O", 0.0673, 0.1308, 0.7688], ["O", 0.4303, 0.4352, 0.9662], ["Sn", 0.4641, 0.9788, 0.6975], ["Sn", 0.0167, 0.7589, 0.8771], ["O", 0.1681, 0.6526, 0.7638], ["O", 0.1979, 0.8381, 0.6194], ["O", 0.2005, 0.3254, 0.6186], ["O", 0.4471, 0.858, 0.6565], ["O", 0.5235, 0.5245, 0.8728], ["O", 0.5572, 0.0098, 0.9637], ["Si", 0.7745, 0.9081, 0.8263], ["O", 0.6298, 0.1623, 0.71], ["O", 0.6079, 0.8065, 0.8699], ["O", 0.052, 0.5418, 0.7051], ["O", 0.8119, 0.3437, 0.9173], ["O", 0.6243, 0.1975, 0.8308], ["O", 0.6942, 0.0354, 0.6607], ["O", 0.1782, 0.3941, 0.7057], ["O", 0.8377, 0.999, 0.8545], ["Si", 0.8838, 0.3232, 0.6392], ["O", 0.9224, 0.2555, 0.7422], ["O", 0.0338, 0.7547, 0.7216], ["O", 0.8657, 0.6546, 0.9085], ["O", 0.962, 0.3176, 0.8564], ["O", 0.2078, 0.5513, 0.6635], ["O", 0.4188, 0.3833, 0.7115], ["O", 0.3443, 0.6767, 0.8479], ["Si", 0.5203, 0.5389, 0.905], ["O", 0.858, 0.1953, 0.6189], ["Sn", 0.9658, 0.3345, 0.9365], ["Si", 0.6988, 0.3086, 0.8055], ["Si", 0.0903, 0.702, 0.6965], ["O", 0.3685, 0.9073, 0.7983], ["O", 0.8335, 0.151, 0.9585], ["Si", 0.0181, 0.1225, 0.7994], ["O", 0.6483, 0.3519, 0.9633], ["O", 0.5162, 0.7988, 0.7573], ["O", 0.0319, 0.9729, 0.9611], ["O", 0.9129, 0.9574, 0.8077], ["O", 0.1561, 0.1562, 0.7171], ["O", 0.0759, 0.9553, 0.669], ["O", 0.5676, 0.4129, 0.6585], ["O", 0.6181, 0.6736, 0.7268], ["Si", 0.5661, 0.8159, 0.9009], ["Si", 0.6346, 0.4995, 0.6301], ["O", 0.7923, 0.932, 0.7462], ["Sn", 0.8103, 0.6242, 0.8143], ["Sn", 0.5406, 0.2165, 0.6449], ["O", 0.6152, 0.8964, 0.7059], ["O", 0.1598, 0.213, 0.8186], ["O", 0.916, 0.1873, 0.8073]]}, "definitions": "The barrier for holes is the channel's valence edge less the insulator's, and that for electrons is the insulator's conduction edge less the channel's. By our own rule, the glass's valence edge passes over one filled level for every 20 anions, which in oxides usually puts it 0.2 to 0.7 eV under the highest, and with nitrogen can put it further. Its conduction edge passes over up to as many empty levels that are spread over fewer than ten atoms.", "notes_on_the_results": {"known_limit": "Against 12 measured cases on GaN and SiC, ten of this method's conduction edges were within about 0.8 eV, as often high as low. MgO's was about 3 eV too low, and that of an oxide of Al and Ti 1.5 eV too high. So a change in the barrier for electrons between insulators was no better than predicting none. "}, "run_times": ["r²SCAN and HSE06 on the channel's crystal (4 atoms): 11 s on 16 vCPUs (Intel Xeon).", "melt, quench and vibrations of the glass with PET-MAD, 6 runs (114 atoms): 2,376 to 2,597 s each on 4 vCPUs (AMD EPYC).", "r²SCAN relaxation of the glass in the DFT code, 6 runs (114 atoms): 171 to 1,532 s each on 16 vCPUs (AMD EPYC, Intel Xeon).", "levels of the glass in the DFT code, once with HSE06 and twice with dielectric-dependent PBE0, 6 runs (114 atoms): 334 to 746 s each on 16 vCPUs (AMD EPYC, Intel Xeon).", "melt and quench of the insulator on the channel with PET-MAD, 10 runs (297 atoms): 1,121 to 2,163 s each on 16 vCPUs (AMD EPYC, Intel Xeon).", "r²SCAN relaxation of the stack in the DFT code, 10 runs (387 atoms): 401 to 1,126 s each on 16 vCPUs (AMD EPYC, Intel Xeon)."]}